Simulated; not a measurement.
{"formula": "Ag2PbInF8", "space_group": "P-1", "property": "band gap", "method": {"name": "HSE06, without phonons or spin–orbit coupling, but for the values that name the coupling", "program": "dft", "known_error": "We have no test on such magnets, and in our tests on 44 magnetic insulators of 3d metals HSE06 missed the measured gap by 0.7 eV on average."}, "notes": ["The least direct gap is taken within one spin.", "HSE06's band edges were sought on its k-mesh, at points where the ground state's bands lie at or near their edges, and where its own levels pointed to a narrower gap. So a place that symmetry doesn't fix is usually taken from those bands, and is only rough.", "That is with the moments along c, and is only an estimate, since a magnet's band edges may be other states in the two methods.", "Coordinates of k are in the reciprocal axes of the conventional cell.", "The remaining notes are on the crystal's structure and ground state.", "r²SCAN can choose the wrong magnetic order, or give one to a crystal that really has none."], "caution": "The crystal's structure or ground state is in some doubt; see the notes after the results.", "values": {"band_gap_eV": 0.39, "gap_type": "indirect", "valence_top_at": "near k = (0.4, 0, 0.4)", "conduction_bottom_at": "zone-boundary point k = (0, 0.5, −0.5)", "least_direct_gap_eV": 0.43, "least_direct_gap_at": "zone-boundary point k = (0, 0.5, −0.5)", "band_gap_with_spin_orbit_eV": 0.39, "sizes_of_the_largest_moments_within_atomic_spheres_μB": {"Ag": 0.34}}, "structure": {"cell": {"a": 4.272, "b": 5.478, "c": 7.5, "alpha": 92.6, "beta": 89.68, "gamma": 94.3}, "sites": [["Ag", "2i", 0.4822, 0.4954, 0.7452], ["Pb", "1a", 0, 0, 0], ["In", "1b", 0, 0, 0.5], ["F", "2i", 0.0683, 0.7668, 0.2751], ["F", "2i", 0.0633, 0.7642, 0.7075], ["F", "2i", 0.4284, 0.2288, 0.51], ["F", "2i", 0.4978, 0.2637, 0.0115]], "relaxed_in": "r²SCAN", "starting_structure": "a calculated one from the Alexandria database"}, "ground_state": {"method": "r²SCAN", "program": "dft", "energy_above_hull_meV_per_atom": 44, "band_gap_eV": 0.05, "band_gap_with_spin_orbit_eV": 0.05, "magnetic_order": "ferromagnetic", "kind_of_order_is_decided_in_this_method": false}, "notes_on_the_results": {"notes": ["Both edges belong to the minority spin.", "Spin–orbit coupling doesn't change the gap in r²SCAN on this structure, and so is taken not to change HSE06's.", "The coupling changes the ground state's gap by at most a third, and on average narrows its direct gaps by under a third of the least one, so the bands are taken not to be inverted by it.", "The remaining notes are on the crystal's structure and ground state.", "The magnetic order is undecided, since the lowest states are too close to rank with confidence."]}, "run_times": {"this_property": ["HSE06 single point with band energies, 3 runs (12 atoms, 40 k-points, spin-polarised): from 64 s (bands at 6 k-points) to 75 s (bands at 7 k-points) on 16 vCPUs (Intel Xeon), summing to 3.5 min.", "PBEsol+U single point, 2 runs (12 atoms, 18 k-points, spin-polarised): 8 to 16 s each on 4 vCPUs (Intel Xeon).", "PBEsol+U search for the lowest filling of the orbitals (12 atoms, 18 k-points, spin-polarised, light settings): 73 s on 4 vCPUs (Intel Xeon).", "Together these used 62 vCPU-minutes."]}}